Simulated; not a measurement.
{"fragment": "O2", "formula": "O2", "covered_by": "C2H5*, 3 in the cell, or 2.9 a nm²", "face": "Ru(0001)", "about": "Part of a network of reactions for the thermal atomic layer deposition of Ru on itself. The slab was cut from the crystal at rev-vdW-DF2's lattice (a = 2.711, c = 4.276 Å), and is 6.4 Å thick, with its lowest 50% of atoms held. In rev-vdW-DF2's tests of this slab with Cl, CO and an adatom, a finer k-mesh than the energies' moved an energy of adsorption by up to 0.01 eV (0.5%), a wider cell (where the site was the same) by 0.01 eV (0.6%), and more held layers by 0.07 eV (3.3%), where the percentages are of those energies' mean size.", "method": "Plane-wave PAW DFT in our DFT code. rev-vdW-DF2 made the structures and vibrations, from starts that learned potentials proposed, and r²SCAN+rVV10, optB88-vdW and RPBE are single points on those structures. optB88-vdW is close kin to rev-vdW-DF2, so their agreement shows little. RPBE has no dispersion, so it binds large fragments too weakly, to the slab and to each other. A star marks what is adsorbed. Energies are electronic, with no zero-point energy unless they say so. PET-MAD ran with D3 dispersion. The slab is Ru64, with its lowest 32 atoms held, in a cell of 1.02 nm² by 27.5 Å, with a dipole correction. Its k-mesh is 2×2 shifted for structures and 3×3 shifted for energies, which are extrapolated from a Gaussian smearing of 0.2 eV. Each energy had a search for lower electronic states. rev-vdW-DF2's also tested for a magnet, and the other methods have spin only where it found one. In a bond or a structure the slab's atoms are marked (s) and the layer's (l), and z is from the slab's highest atom under the layer alone. Atoms count as bonded within 1.22 times the sum of their covalent radii plus 0.1 Å, and hollows of different stacking aren't told apart. Wavenumbers are with the slab held still, so by the reduced mass the stretch of a bond to one of its atoms is too low, by up to about half where that atom is much the lighter. The layer is held still too, so the stretch of a heavy atom's bond to one of its light atoms can be several times too low. The layer's copies are spectators, and whatever the equation names is added to them. Every structure has that same count, which stay whole on the slab but are arranged anew, and its energy is taken against the layer alone, as its own search arranged it, which needn't be the lowest way. What is added can squeeze the spectators into the rest of a small cell, which can cost more than on a wide face at this coverage. Only a metal atom that is added, bare or in a complex, may bond to spectators, and not if one of its ligands is their like. Any other bond to one counts as another species, and so as another step. Whether such a layer would form, or last at a process's temperature, isn't tested here.", "the_layer_alone_in_rev-vdW-DF2": {"copies_by_their_bonds": {"C to 3 Ru; H to 1 Ru (×2)": 3}}, "known_errors": ["Against 9 binding energies of H, O and small molecules on Ru, Rh and Ir, derived from measurements, the mean absolute error was 0.33 eV (29% of the mean size) in rev-vdW-DF2, 0.49 (43%) in r²SCAN+rVV10, 0.33 (29%) in optB88-vdW and 0.29 (25%) in RPBE. In rev-vdW-DF2, all of them were too strong. RPBE's error is mostly that of NH₃ and two alkanes, which it binds too weakly or not at all. In rev-vdW-DF2, 7 differences between them of over 0.2 eV (0.61 on average) were 25% off, and 100% had the right sign. So rev-vdW-DF2 missed our pass mark (0.2 eV and 25%, with differences under 50% off and 85% right in sign). Trends between faces are barely tested. No measured case had a halogen, a precursor or a large ligand, or was on Mo or a compound.", "That check is of clean faces. Among spectators only two values were checked, water's binding among O on Ru and CO's barrier to burning among O on Rh (with 0.44 of a layer, against the measured 0.5), and the mean absolute error was 0.18 eV (20% of the mean size) in rev-vdW-DF2, 0.33 (37%) in r²SCAN+rVV10, 0.18 (21%) in optB88-vdW and 0.27 (30%) in RPBE. These are too few for a pass.", "A lower arrangement may exist. A fragment that is no step's reactant has seldom had such a start.", "Of 161 random states and tops on covered faces, a search twice as long from another seed found one lower by over 0.1 eV for 29 (18%), by 1.12 eV at most, and only a higher one for 25. It found one for 1 of the 2 that had none.", "In 14 random cases with no spin in the narrower cells, VASP's r²SCAN+rVV10 gave the saddles' heights over their two ends within 0.008 eV of this program's on average (1.0% of their mean size), and 0.04 eV at worst."], "search": "The learned potential PET-MAD relaxed 56 starts, and then 32 changes to the lowest. The starts brought the free molecule down onto the layer or into a hole in it, or took its poses from the clean face, so a lower form may lie behind a barrier. One more had DFT's state on the clean face, held while the spectators settled. Some were set aside, as it broke up (9 starts). Another learned potential relaxed the lowest again. DFT relaxed 8 of the proposed structures.", "reaction": "O2(g) → O2*", "its_energy_eV": {"covered": {"rev-vdW-DF2": -2.25, "r²SCAN+rVV10": -2.19, "optB88-vdW": -2.33, "RPBE": -1.35, "range": "0.98 eV, 48% of their mean size (0.14 eV without RPBE)", "signs": "agree"}}, "in_rev-vdW-DF2": {"bonded": "O to 1 Ru (×2)", "bonds_to_the_slab_Å": {"O1–Ru(s)": [1.98], "O2–Ru(s)": [1.98]}, "own_bonds_Å": {"O1–O2": 1.43}, "bader_charge_e": -0.87, "bader_charges_e": {"O1": -0.44, "O2": -0.43}, "work_function_eV": {"the_layer_alone": 4.01, "with_it": 4.3}, "wavenumbers_cm-1": "119 188 236 429 500 683", "to_the_nearest_spectators_Å": ["O1–H(l) 2.42", "O2–H(l) 2.45", "O1–H(l) 2.56"], "structure_Å": "O1 0.00 0.00 1.86; O2 -1.43 -0.01 1.88; Ru(s) 0.57 0.01 -0.04; Ru(s) -2.05 -0.01 0.00; H(l) 2.33 -0.35 2.42; H(l) -2.89 1.65 2.94; H(l) -0.27 2.54 1.81"}, "notes": ["So that value says nothing of the layer's effect, and isn't given."], "doubts": ["Some of these results are doubtful; see the notes after them."], "notes_on_the_results": {"doubts": ["In rev-vdW-DF2 5 of 8 starts of O2* didn't stay as they were. The lowest of those became 2 O*, 3.18 eV below the given state, which may be short-lived.", "On PET-MAD 9 of 56 starts of O2* broke up, so it may split where it reaches the slab, as most of those starts put it in a ready hole in the layer. Its state is only the lowest that stayed whole."]}, "run_times": ["a search for a fragment's layers with the learned potential PET-MAD (141 atoms): 2,943 s on 16 vCPUs (AMD EPYC).", "anneals by molecular dynamics, and relaxations with a learned potential, and not DFT (85 atoms): 95 s on one shared H100.", "relaxations with a learned potential, and not DFT, 2 runs (85 to 87 atoms): 2 to 4 s each on one shared H100.", "rev-vdW-DF2 relaxation of a slab in our DFT code, 20 runs (85 to 87 atoms): 74 to 1,728 s each on 16 vCPUs (AMD EPYC, Intel Xeon).", "rev-vdW-DF2 single point on a slab in our DFT code, with a search for lower electronic states, 7 runs (85 to 87 atoms): 33 to 618 s each on 16 vCPUs (AMD EPYC, Intel Xeon).", "a search for a fragment's poses with the learned potential PET-MAD (66 atoms): 117 s on 16 vCPUs (AMD EPYC).", "a search for a fragment's poses among spectators with the learned potential PET-MAD (87 atoms): 783 s on 16 vCPUs (Intel Xeon).", "a search for spectators' places around a held fragment with the learned potential PET-MAD (87 atoms): 71 s on 16 vCPUs (AMD EPYC).", "r²SCAN+rVV10 single point on a slab in our DFT code, with a search for lower electronic states, 4 runs (85 to 87 atoms): 164 to 629 s each on 16 vCPUs (AMD EPYC, Intel Xeon).", "optB88-vdW single point on a slab in our DFT code, with a search for lower electronic states, 4 runs (85 to 87 atoms): 56 to 195 s each on 16 vCPUs (AMD EPYC, Intel Xeon).", "RPBE single point on a slab in our DFT code, with a search for lower electronic states, 4 runs (85 to 87 atoms): 41 to 126 s each on 16 vCPUs (AMD EPYC, Intel Xeon).", "rev-vdW-DF2 force constants of an adsorbate by finite differences in our DFT code, 2 runs (87 atoms): 202 to 376 s each on 16 vCPUs (AMD EPYC, Intel Xeon)."]}